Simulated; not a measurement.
{"formula": "Ca2GeB2O7", "space_group": "P-42_1m", "property": "refractive index and optical absorption", "method": {"name": "r²SCAN by independent particles, moved to HSE06's gap, without excitons, local fields, phonons or spin–orbit coupling", "program": "dft", "known_error": "In our tests on 54 crystals with direct gaps over 1.2 eV, it missed the refractive index measured below the gap by 3% on average, while Abbe numbers were about a quarter too high, and absorption near the edge was often only half the measured."}, "notes": ["The onsets share the error of HSE06's gap. In our tests on 19 crystals other than halides to which it gave over 6 eV, HSE06 missed the measured gap, mostly an edge of absorption, by 0.65 eV on average, and was usually too narrow.", "The remaining notes are on the crystal's structure and ground state.", "The gap in r²SCAN is typically 20 to 30% too narrow, by our tests."], "values": {"refractive_index_at_long_wavelengths": 1.73, "electronic_permittivity": 2.99, "refractive_index_at_589_nm": 1.74, "refractive_index_at_589_nm_by_polarisation": {"across c": 1.75, "along c": 1.74}, "birefringence_at_long_wavelengths": 0.003, "birefringence_at_589_nm": 0.004, "abbe_number": 68, "onset_of_direct_absorption_at_1_per_μm_eV": 6.61, "onset_above_band_gap_eV": 0.16, "onset_of_direct_absorption_at_10_per_μm_eV": 7.19, "direct_absorption_at_589_nm_per_μm": 0, "efficiency_of_an_ideal_solar_cell_0.5_μm_thick_by_direct_absorption_percent": 0.0}, "structure": {"cell": {"a": 7.247, "c": 4.814}, "sites": [["Ca", "4e", 0.1595, 0.6595, 0.4907], ["Ge", "2a", 0, 0, 0], ["B", "4e", 0.3687, 0.8687, 0.0459], ["O", "2c", 0, 0.5, 0.838], ["O", "4e", 0.355, 0.855, 0.76], ["O", "8f", 0.0792, 0.1851, 0.7978]], "relaxed_in": "r²SCAN", "starting_structure": "a guess, made by putting other elements into another crystal's structure, and relaxing or resizing it with learned potentials"}, "ground_state": {"method": "r²SCAN", "program": "dft", "energy_above_hull_meV_per_atom": 0, "magnetic_order": "none"}, "notes_on_the_results": {"notes": ["Every transition is moved up by 1.18 eV, which makes the least direct gap 6.58 eV, as in HSE06. The band gap in HSE06 is 6.45 eV, and without phonons nothing is absorbed between the two.", "The transition across r²SCAN's least direct gap, at Γ, is allowed: its Kane energy 2|p|²/m is 2.00 eV, as a mean over polarisations (3.0 across c and 0.00 along c). That is summed over the 2 transitions within about 0.03 eV of the lowest.", "Some polarisation reaches 1 per μm at 6.59 eV, and at 7.03 eV all of them do, a spread of 0.43 eV. By axis, it is first reached at 6.59 eV across c and 7.03 eV along c.", "Up to 14 eV, the mean ε₂, smoothed, has peaks of 2.1 at 9.2 eV, 3.5 at 10.3 eV, 3.5 at 10.9 eV and 4.0 at 12.0 eV."]}, "run_times": {"this_property": ["HSE06 single point with band energies (24 atoms, 36 k-points, bands at 4 k-points): 29 s on 16 vCPUs (AMD EPYC).", "r²SCAN single point with independent-particle optics, 2 runs (24 atoms, 72 k-points): 20 s (1 k-point for the optics, 61 empty bands) and 4.1 min (81 empty bands) on 4 vCPUs (AMD EPYC).", "Together these used 25 vCPU-minutes."]}}